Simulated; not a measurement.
{"formula": "NaFeS2", "space_group": "C2/m", "property": "phonon spectrum", "method": {"name": "harmonic phonons by finite displacements in r²SCAN+rVV10", "program": "Our DFT code for the forces and phonopy 4.13 for the interpolation, with our own scripts for the force constants and sums", "known_error": "In our tests of r²SCAN, 11 of 136 crystals with a measured structure had an imaginary mode, and in 7 crystals whose lowest mode was at 20i to 73i cm⁻¹, VASP's lay within 9 cm⁻¹ of it."}, "notes": ["The force constants are from frozen waves at 6 distinct wavevectors, on a superlattice that is at least 10 Å across.", "The LO–TO splitting is from Born charges and ε∞ found by perturbation theory in our DFT code with PBEsol+U, on the crystal as relaxed in PBEsol+U, with a U of 3.5 eV on Fe, so the longitudinal modes and the highest frequency are less sure than the rest.", "The optical frequencies at Γ are without the shift of the longitudinal modes.", "The zone's boundary is listed only where a wave doubles the cell.", "The dispersion's lines are in the reciprocal axes of the conventional cell, and run from Γ up to the wave that doubles the primitive cell. A point with * is interpolated, which is least sure for the lowest branches, and can make a real mode imaginary. At ζ = 0 the longitudinal modes have their shift for that direction.", "A negative frequency is an imaginary one.", "Wavevectors q are in the reciprocal axes of the conventional cell.", "The remaining notes are on the crystal's structure and ground state.", "Another structure of this formula, one from our own calculations in space group P-1, lies 21 meV per atom below the crystal.", "Without a U, the gap in r²SCAN+rVV10 of a compound with moments on an open d shell can be several times too narrow.", "r²SCAN+rVV10 can choose the wrong magnetic order, or give one to a crystal that really has none."], "caution": "Some of these results are doubtful; see the notes after them.", "values": {"has_imaginary_modes": true, "most_imaginary_frequency_cm-1": -29, "most_imaginary_at": "q = (0, 0, 1/2)", "highest_frequency_cm-1": 411, "optical_frequencies_at_gamma_cm-1": [63, 77, 90, 104, 120, 130, 132, 140, 143, 174, 198, 211, 250, 283, 298, 307, 313, 369, 383, 394, 398], "highest_longitudinal_frequency_at_gamma_cm-1": 410, "frequencies_at_zone_boundary_cm-1": {"q = (0, 0, 1/2)": [-29, 16, 25, 71, 80, 90, 97, 110, 118, 131, 133, 180, 186, 199, 210, 251, 283, 297, 308, 311, 367, 390, 394, 411], "q = (1, 0, 1/2)": [-27, 42, 70, 85, 87, 91, 99, 113, 120, 127, 134, 152, 189, 203, 203, 252, 281, 296, 308, 314, 362, 387, 401, 410], "q = (1, 0, 0)": [15, 31, 64, 71, 80, 100, 112, 115, 122, 134, 137, 151, 176, 200, 209, 251, 284, 295, 306, 316, 361, 388, 406, 407], "q = (1/2, 1/2, 0)": [24, 54, 71, 78, 88, 98, 99, 111, 138, 140, 160, 165, 171, 175, 205, 207, 308, 312, 316, 324, 372, 374, 388, 394], "q = (1/2, 1/2, 1/2)": [35, 43, 72, 76, 88, 92, 96, 110, 131, 132, 162, 165, 181, 183, 206, 211, 308, 314, 314, 325, 367, 372, 392, 396]}, "dispersion_cm-1": {"(ζ, 0, 0)": {"ζ = 0": [0, 0, 0, 63, 77, 90, 120, 130, 132, 137, 140, 143, 175, 203, 211, 250, 283, 298, 307, 313, 369, 392, 398, 403], "ζ = 1/4*": [4, 13, 29, 63, 74, 92, 119, 129, 133, 134, 140, 142, 178, 201, 212, 250, 283, 297, 306, 313, 368, 391, 399, 404], "ζ = 1/2*": [8, 26, 54, 64, 69, 96, 118, 123, 127, 133, 141, 142, 183, 196, 212, 250, 283, 296, 306, 315, 365, 389, 402, 406], "ζ = 3/4*": [13, 31, 65, 67, 74, 99, 116, 116, 123, 134, 138, 147, 180, 198, 210, 251, 284, 295, 306, 316, 362, 388, 405, 407], "ζ = 1": [15, 31, 64, 71, 80, 100, 112, 115, 122, 134, 137, 151, 176, 200, 209, 251, 284, 295, 306, 316, 361, 388, 406, 407]}, "(0, ζ, 0)": {"ζ = 0": [0, 0, 0, 63, 90, 98, 104, 120, 130, 132, 140, 143, 174, 199, 211, 250, 283, 298, 307, 352, 369, 383, 395, 398], "ζ = 1/4*": [-13, 17, 71, 84, 84, 94, 103, 109, 126, 135, 138, 148, 182, 203, 205, 224, 298, 302, 309, 343, 374, 381, 389, 394], "ζ = 1/2*": [-7, 47, 77, 78, 91, 96, 104, 119, 121, 151, 154, 163, 166, 185, 200, 209, 308, 312, 316, 325, 370, 379, 385, 394], "ζ = 3/4*": [20, 64, 81, 82, 88, 94, 104, 107, 114, 118, 147, 172, 173, 195, 210, 224, 298, 301, 309, 329, 357, 384, 399, 400], "ζ = 1": [15, 31, 64, 71, 80, 100, 112, 115, 122, 134, 137, 151, 176, 200, 209, 251, 284, 295, 306, 316, 361, 388, 406, 407]}, "(0, 0, ζ)": {"ζ = 0": [0, 0, 0, 63, 77, 90, 105, 120, 130, 132, 143, 151, 174, 208, 211, 250, 283, 298, 307, 313, 369, 383, 398, 410], "ζ = 1/8*": [6, 8, 25, 59, 77, 90, 104, 120, 124, 133, 138, 157, 180, 204, 213, 250, 283, 297, 307, 312, 369, 384, 398, 410], "ζ = 1/4*": [11, 13, 33, 58, 78, 90, 103, 115, 119, 131, 133, 167, 187, 199, 213, 251, 283, 297, 307, 312, 368, 386, 397, 410], "ζ = 3/8*": [-17, 15, 24, 68, 80, 90, 99, 111, 119, 130, 133, 176, 188, 199, 211, 251, 283, 297, 308, 311, 367, 389, 395, 411], "ζ = 1/2": [-29, 16, 25, 71, 80, 90, 97, 110, 118, 131, 133, 180, 186, 199, 210, 251, 283, 297, 308, 311, 367, 390, 394, 411]}}, "density_of_states": {"bin_width_cm-1": 25, "percent_of_modes": [2, 5, 6, 14, 10, 8, 5, 8, 7, 2, 0, 4, 10, 3, 4, 10, 2], "percent_imaginary": 0.3}, "mean_frequency_cm-1": null, "zero_point_energy_meV_per_atom": null, "vibrational_entropy_J_per_K_mol_atoms": null, "isochoric_heat_capacity_J_per_K_mol_atoms": null}, "structure": {"cell": {"a": 11.972, "b": 5.321, "c": 6.045, "beta": 114.41}, "sites": [["Na", "4i", 0.1891, 0, 0.7576], ["Fe", "4g", 0, 0.2511, 0], ["S", "4i", 0.1394, 0, 0.2662], ["S", "4i", 0.4131, 0, 0.1781]], "relaxed_in": "r²SCAN+rVV10", "starting_structure": "a calculated one from the Materials Project"}, "ground_state": {"method": "r²SCAN+rVV10", "program": "our DFT code", "energy_above_hull_meV_per_atom": 45, "magnetic_order": "antiferromagnetic"}, "notes_on_the_results": {"notes": ["There are imaginary modes at 2 of the 6 wavevectors that were calculated. The lowest calculated mode is 29i cm⁻¹ at q = (0, 0, 1/2). It has 82% of its kinetic energy on S and 18% on Na. S moves furthest. So the crystal would distort at 0 K, unless zero-point motion prevents it. Heat can make such a structure stable, which harmonic phonons can't show.", "The sums over the modes don't count as values, since they need every mode to be real. With every imaginary mode, which is 0.3% of all, taken as a real one of the same size, the sums over the zone give a mean frequency of 198 cm⁻¹, a zero-point energy of 36.8 meV per atom, and at 298 K an entropy of 33.2 and a heat capacity of 22.7 J/(K·mol of atoms). The lowest gap in the spectrum runs from 252 to 281 cm⁻¹.", "The forces are those of its calculated antiferromagnetic order at 0 K.", "The remaining notes are on the crystal's structure and ground state.", "The crystal's relaxation began in space group I222 with 8 atoms in the primitive cell, and didn't keep that symmetry."]}, "run_times": {"this_property": ["Our DFT code, r²SCAN+rVV10 single point (8 atoms, 128 k-points, spin-polarised): 30 s on 4 vCPUs (AMD EPYC).", "Our DFT code, r²SCAN+rVV10 single point, 67 runs (spin-polarised): from 10 s (8 atoms, 128 k-points) to 27 s (16 atoms, 64 k-points) on 16 vCPUs (AMD EPYC), summing to 21 min.", "Our DFT code, PBEsol+U single point, 2 runs (spin-polarised): 17 s (16 atoms, 30 k-points) and 23 s (8 atoms, 240 k-points) on 4 vCPUs (AMD EPYC).", "Our DFT code, PBEsol+U single point (16 atoms, 120 k-points, spin-polarised): 14 s on 16 vCPUs (AMD EPYC).", "Our DFT code, PBEsol+U relaxation (16 atoms, 30 k-points, spin-polarised, 6 steps): 15 s on 16 vCPUs (AMD EPYC).", "Our DFT code, PBEsol+U single point with band energies (8 atoms, 240 k-points, bands at 117 k-points, spin-polarised): 18 s on 16 vCPUs (AMD EPYC).", "Our DFT code, PBEsol+U single point with band energies, 2 runs (8 atoms, 240 k-points, spin-polarised): 28 s (bands at 15 k-points) and 36 s (bands at 48 k-points) on 4 vCPUs (AMD EPYC).", "Our DFT code, PBEsol+U DFPT permittivity and Born charges with their ground state (8 atoms, 120 k-points, further k-points of its own for the field's response, spin-polarised): 32 s on 16 vCPUs (AMD EPYC).", "phonopy, phonon spectrum and thermal properties from given force constants (8 atoms): 3 s on 4 vCPUs (AMD EPYC).", "phonopy, phonon density of states from given force constants (8 atoms): 3 s on 4 vCPUs (AMD EPYC).", "phonopy, phonon dispersion from given force constants (8 atoms): 2 s on 4 vCPUs (AMD EPYC).", "Together these used 6.2 vCPU-hours."]}}